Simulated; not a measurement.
{"formula": "ZrSnS3", "space_group": "Pnma", "property": "the electronic and static permittivities, Born charges and optical vibrations at Γ", "method": {"name": "the dielectric response, starting from the crystal as relaxed in LDA", "program": "our DFT code", "run_in": "LDA", "as_run": ["Our DFT code calculated the response to a field and the vibrations at Γ by perturbation theory in LDA, for the relaxed crystal. The k-mesh may be coarse for the vibrations. It wasn't refined further, since a small error in their forces would change the static permittivity by under 4%."], "by_quantity": ["birefringence: LDA, of the electrons alone, at long wavelengths; in size", "refractive index: LDA, of the electrons alone, at long wavelengths"], "in_general": "Perturbation theory gives the electronic permittivity and, except in most magnets, the Born charges. Where it can't take the ground state's functional, another stands in. Harmonic vibrations give the ions' part. Against measurements, r²SCAN's electronic permittivity was typically 5% off (HSE06's 2%), at worst 31% high or 66% low, and the top frequency 3%. Across 120 crystals, r²SCAN's static permittivity was typically 4% off below 20, and 21% above. Our DFT code gives the electrons' response and force constants. A repeat uses VASP. Our own scripts take slopes where runs give only forces or Berry phases, impose symmetry and sum rules, find the modes, and apply Gonze and Lee's formulas.", "caveats": ["In our tests r²SCAN's ε∞ was 7% above measurement in GaAs, but 29% in Cu₂O, whose band edge has d states."]}, "notes": ["Our DFT code calculated the response to a field and the vibrations at Γ by perturbation theory in LDA, for the relaxed crystal. The k-mesh may be coarse for the vibrations. It wasn't refined further, since a small error in their forces would change the static permittivity by under 4%."], "caution": "Some of these results are doubtful; see the notes after them.", "values": {"electronic_permittivity": 11.55, "static_permittivity": 26.7, "refractive_index": 3.399, "birefringence": 0.142, "lowest_optical_vibration_at_Γ_in_cm⁻¹": 30, "highest_vibration_at_Γ_without_the_longitudinal_shift_in_cm⁻¹": 336, "highest_vibration_at_Γ_with_the_longitudinal_shift_in_cm⁻¹": 338}, "structure": {"cell": {"a": 9.065, "b": 3.663, "c": 13.399}, "sites": [["Zr", "4c", 0.1648, 0.25, 0.0458], ["Sn", "4c", 0.036, 0.25, 0.6711], ["S", "4c", 0.0078, 0.25, 0.8893], ["S", "4c", 0.165, 0.25, 0.4866], ["S", "4c", 0.2737, 0.25, 0.2183]], "relaxed_in": "LDA", "starting_structure": "a measured one from the Crystallography Open Database"}, "notes_on_the_results": {"notes": ["Electronic permittivity ε∞, with the ions held: 11.33 along a, 12.14 along b and 11.17 along c, with a mean of 11.55. Well below the gap and above the vibrations, the mean gives a refractive index of 3.399, and the birefringence is 0.142. In LDA, whose gaps are usually too narrow, the least direct gap is only 0.64 eV, so the index and the figures that follow from it may be too large. In our tests r²SCAN's ε∞ was 7% above measurement in GaAs, but 29% in Cu₂O, whose band edge has d states.", "Born charges in e, as means over directions: Zr +5.04 (principal values +2.59, +5.66 and +6.88), Sn +3.16 (principal values +2.71, +3.06 and +3.71), S1 −3.02 (principal values −3.34, −3.25 and −2.46), S2 −2.81 (principal values −4.04, −2.63 and −1.76), S3 −2.37 (principal values −2.96, −2.56 and −1.61).", "Static permittivity, with the ions free and the cell held: 21.6 along a, 34.3 along b and 24.2 along c, with a mean of 26.7. Of the 15.2 that the ions add to the mean, 7.15 comes from the vibration at 181 cm⁻¹ (kinetic energy 65% S and 30% Zr), 2.36 from that at 68 cm⁻¹ (49% Sn, 29% Zr and 22% S) and 1.90 from that at 233 cm⁻¹ (76% S, 13% Zr and 11% Sn). The lowest vibration that adds 0.1 or more is at 30 cm⁻¹ (44% Sn, 29% Zr and 27% S), and adds 0.19. The polar vibrations' mean frequency, weighted by what each adds and taken over inverse squares, is 115 cm⁻¹.", "Optical vibrations at Γ, without the longitudinal shift, run from 30 to 336 cm⁻¹, and number 57. The lowest one's kinetic energy is 44% Sn, 29% Zr and 27% S, and the highest one's 68% S and 30% Zr. With the field that a long polar wave brings, the highest frequency in any direction is 338 cm⁻¹, and that vibration's kinetic energy is 62% S and 35% Zr."], "on_the_method": {"caveats": ["In LDA, whose gaps are usually too narrow, the least direct gap is only 0.64 eV, so the index and the figures that follow from it may be too large."]}}, "run_times": {"this_calculation": ["Our DFT code, LDA DFPT Γ-point phonons, permittivity and Born charges with their ground state (20 atoms, 84 k-points, further k-points of its own for the field's response): 1.8 min on 16 vCPUs (AMD EPYC)."]}}